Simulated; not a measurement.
{"formula": "Ca2Ag6Sn", "space_group": "C2/m", "property": "optical response and colour of a metal", "method": {"name": "r²SCAN", "program": "dft", "known_error": "In our tests on 21 metals, its reflectance near 633 nm missed the measured one by 4 percentage points in the median, but by 19 to 28 in copper, TiN and AuAl₂, and in an earlier test by 38 in VN."}, "notes": ["The spectrum is that of independent particles, without local fields or spin–orbit coupling. The free electrons' damping isn't calculated, but taken as 0.1 eV. The transitions between bands are smeared by 0.1 eV, and their lifetimes, which would smooth peaks and dips, are left out.", "A reflectance is a flat surface's at normal incidence, and the colour is that of its mirror reflection in daylight. They and ε are means over polarisations. The film is free-standing and has that mean ε, and the sunlight is AM1.5G. The sphere is far smaller than the wavelength, and a value for a range is a mean over photon energy.", "r²SCAN puts the filled d bands of Ag too high, so any transitions from them begin too low, in a true metal by some tenths of an eV.", "The lowest plasmon is taken as the first energy at which ε₁ rises through zero with an ε₂ under 2, or under 5 if that zero is sharp. The strongest peak of energy loss can lie far higher. Over 8 eV ε₁ often grazes zero, so the plasmon can be many eV wide, and another zero could have counted. Its energy hasn't been tested against measurement."], "values": {"unscreened_plasma_energy_of_free_electrons_eV": 4.0, "least_unscreened_plasma_energy_over_polarisations_eV": 3.36, "polarisation_of_plasmon_and_onset": "in the direction in which the crystal conducts best", "lowest_plasmon_eV": 9.19, "interband_onset_eV": null, "reflectance_percent": {"450 nm": 64, "550 nm": 70, "633 nm": 70, "650 nm": 70}, "permittivity_at_633_nm": {"ε1": -13, "ε2": 16}, "interband_ε2": {"0.5 eV": 66, "0.75 eV": 42, "1 eV": 50, "1.25 eV": 38, "1.5 eV": 29, "2 eV": 15, "3 eV": 5.5, "5 eV": 4.5}, "plasmonic_quality_−ε1/ε2_at_633_nm": 0.79, "colour_CIELAB": {"L*": 87, "a*": -1, "b*": 5, "C*": 5}, "sunlight_absorbed_by_an_opaque_piece_percent": 31, "daylight_through_a_10_nm_film_percent": 30, "width_of_hyperbolic_range_eV": 0.0, "absorption_of_a_small_sphere_in_water_um2_per_um3": {"400 to 700 nm": 25, "700 to 1350 nm": 3.8}, "mean_interband_ε2_from_800_to_2500_nm": 43}, "structure": {"cell": {"a": 10.046, "b": 5.824, "c": 6.849, "beta": 103.12}, "sites": [["Ca", "4i", 0.3508, 0, 0.1367], ["Ag", "4i", 0.1223, 0, 0.6772], ["Ag", "8j", 0.1332, 0.2632, 0.3412], ["Sn", "2a", 0, 0, 0]], "relaxed_in": "r²SCAN", "starting_structure": "a calculated one from the Alexandria database"}, "ground_state": {"method": "r²SCAN", "program": "dft", "energy_above_hull_meV_per_atom": 53, "magnetic_order": "none"}, "notes_on_the_results": {"notes": ["The free electrons' plasma energy is 4.00 eV (5.0 at 7° from c, 3.4 nearly perpendicular to the bc plane and 3.4 along b). The plasmon is given for light polarised in the direction in which the crystal conducts best. That polarisation's ε₁ first rises through zero at 4.47 eV, but with an ε₂ of 4.3 that is too damped to count as a plasmon. With such a loss a zero counts only if its width is under a fifth of its energy, and this one's width is more than that energy. The lowest zero that is sharp, or has little loss, is the plasmon at 9.19 eV.", "Up to 8 eV, the mean ε₂ of the transitions between bands has a local peak of 4.9 at 4.8 eV. For light polarised in the direction in which the crystal conducts best, the ε₂ of the transitions between bands is already over 1 at 0.3 eV, the lowest energy that is looked at, so no onset is given. A clear window, in which it stays under 1 just above the plasmon, is looked for only where the plasmon lies under 5 eV.", "At 633 nm, by axis, ε is −17 + 12i at 34° from c, −12 + 17i at 21° from a and −9.9 + 20i along b. Depending on the polarisation, the reflectance runs from 65 to 77%, a contrast of 12 points.", "Between 0.5 and 5 eV, a small sphere of it in water absorbs with its most prominent peak at 3.56 eV, where its cross-section for each volume is 88 μm² per μm³ and ε is −2.7 + 3.4i for the polarisation that absorbs most. The sphere's plasmon needs ε₁ near −3.5 and a small ε₂.", "From 4.19 eV to 4.68 eV, ε₁ is negative for one polarisation and positive for another, and that is the widest of several such stretches. But to count as hyperbolic it has to be larger in size than ε₂ in both, and no such range is 0.05 eV wide. Within that stretch it comes nearest at 4.36 eV, where ε is −0.94 + 4.1i at 43° from c and 0.56 + 4.5i at 29° from a."]}, "run_times": {"this_property": ["r²SCAN single point with independent-particle optics (9 atoms, 384 k-points, 141 bands, k·p interpolation between the k-points): 68 s on 16 vCPUs (AMD EPYC)."]}}